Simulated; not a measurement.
{"formula": "C16H15ClN2O2S", "space_group": "P-1", "property": "band gap", "method": {"name": "HSE06, without phonons or spin–orbit coupling, but for the values that name the coupling", "program": "dft", "known_error": "In our tests on crystals of molecules or rare-gas atoms, HSE06's gap was 2 to 4.6 eV narrower than our G₀W₀'s and 3.8 narrower than one measured band gap, though 0.3 above one edge of absorption."}, "notes": ["HSE06's band edges were sought on its k-mesh, at points where the ground state's bands lie at or near their edges, and where its own levels pointed to a narrower gap. So a place that symmetry doesn't fix is usually taken from those bands, and is only rough.", "Coordinates of k are in the reciprocal axes of the conventional cell."], "values": {"band_gap_eV": 4.11, "gap_type": "indirect, but nearly direct", "valence_top_at": "zone-boundary point k = (0.5, 0.5, 0)", "conduction_bottom_at": "near k = (0.15, 0.43, 0.36)", "least_direct_gap_eV": 4.14, "least_direct_gap_at": "near k = (0.27, 0.36, 0.48)", "band_gap_with_spin_orbit_eV": 4.11}, "structure": {"cell": {"a": 7.138, "b": 9.092, "c": 11.898, "alpha": 84.54, "beta": 85.32, "gamma": 71.79}, "sites": [["C", "2i", -0.001, 0.0151, 0.2362], ["C", "2i", 0.0165, 0.2774, 0.515], ["C", "2i", 0.0226, 0.9107, 0.1416], ["C", "2i", 0.0464, 0.9137, 0.3451], ["C", "2i", 0.0693, 0.1794, 0.612], ["C", "2i", 0.1515, 0.7164, 0.5392], ["C", "2i", 0.2134, 0.9075, 0.4003], ["C", "2i", 0.2514, 0.7663, 0.0027], ["C", "2i", 0.2685, 0.8093, 0.4974], ["C", "2i", 0.2808, 0.5586, 0.8816], ["C", "2i", 0.2808, 0.437, 0.819], ["C", "2i", 0.4009, 0.5586, 0.2672], ["C", "2i", 0.4036, 0.4373, 0.2045], ["C", "2i", 0.4517, 0.8019, 0.5537], ["C", "2i", 0.438, 0.6228, 0.8727], ["C", "2i", 0.4423, 0.3789, 0.7453], ["H", "2i", 0.0973, 0.0864, 0.221], ["H", "2i", 0.1063, 0.3498, 0.4814], ["H", "2i", 0.1543, 0.9097, 0.7604], ["H", "2i", 0.193, 0.6382, 0.6142], ["H", "2i", 0.1988, 0.1758, 0.6553], ["H", "2i", 0.1598, 0.3882, 0.8279], ["H", "2i", 0.3038, 0.9794, 0.3658], ["H", "2i", 0.3094, 0.9208, 0.101], ["H", "2i", 0.2768, 0.6041, 0.3262], ["H", "2i", 0.4178, 0.8527, 0.6357], ["H", "2i", 0.3833, 0.0723, 0.86], ["H", "2i", 0.4493, 0.2828, 0.6962], ["H", "2i", 0.4833, 0.0928, 0.1109], ["H", "2i", 0.4603, 0.1358, 0.4981], ["H", "2i", 0.4569, 0.3182, 0.43], ["O", "2i", 0.1066, 0.1457, 0.8777], ["O", "2i", 0.4792, 0.9919, 0.1464], ["N", "2i", 0.2, 0.874, 0.0819], ["N", "2i", 0.4179, 0.7402, 0.9418], ["S", "2i", 0.1001, 0.6551, 0.9789], ["Cl", "2i", 0.2127, 0.3565, 0.2239]], "relaxed_in": "r²SCAN+rVV10", "starting_structure": "a measured one from the Crystallography Open Database"}, "ground_state": {"method": "r²SCAN+rVV10", "program": "dft", "energy_above_hull_meV_per_atom": 194, "band_gap_eV": 3.38, "magnetic_order": "none"}, "notes_on_the_results": {"notes": ["Spin–orbit coupling doesn't change the gap in r²SCAN on this structure, and so is taken not to change HSE06's.", "The remaining notes are on the crystal's structure and ground state.", "Its volume ends 5% smaller than in the measured structure from which it began. The calculation leaves out thermal and zero-point expansion."]}, "run_times": {"this_property": ["HSE06 single point with band energies (74 atoms, 8 k-points, bands at 8 k-points): 64 s on 32 vCPUs (Intel Xeon).", "r²SCAN single point, 2 runs (74 atoms): 12 s (18 k-points) and 31 s (64 k-points) on 16 vCPUs (AMD EPYC).", "r²SCAN single point with band energies, 3 runs (74 atoms, 18 k-points): from 17 s (bands at 68 k-points) to 27 s (bands at 66 k-points) on 16 vCPUs (AMD EPYC), summing to 63 s.", "r²SCAN+SOC single point with band energies (74 atoms, 18 k-points, with a search for the band edges over many further k-points): 37 s on 16 vCPUs (AMD EPYC).", "Together these used 72 vCPU-minutes.", "Of these, the runs added for a study of the band edges with spin–orbit coupling (methods run: r²SCAN, r²SCAN+SOC) used 38 vCPU-minutes.", "A calculation may also rest on runs that weren't added for it."]}}